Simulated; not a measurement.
{"formula": "LaI4", "space_group": "P-1", "property": "electric field gradients and quadrupole couplings", "method": {"name": "r²SCAN+rVV10", "program": "dft", "known_error": "In our tests on 74 crystals, 83 quadrupole couplings of various elements lay typically 10% from the measured ones, and within 25% four times in five, though small ones can be far off."}, "notes": ["The gradients are for atoms at rest. Vzz is the tensor's principal value of largest size. A coupling is the size of eQVzz/h, for the isotope's tabulated quadrupole moment Q (Stone, IAEA, INDC(NDS)-0833, 2021). A site's number counts its element's sites in the structure's order.", "Spin–orbit coupling is left out, which can move the gradients at and beside I. In our tests it moved some heavy elements' by next to nothing, and Bi's in Bi₂Se₃ by over half.", "The remaining notes are on the crystal's structure and ground state.", "The gap of a halide in r²SCAN+rVV10 is typically 25 to 35% too narrow, by our tests.", "With spin–orbit coupling a gap in r²SCAN+rVV10 is usually too narrow, so it needn't be nearer the real one than the gap without."], "values": {"sites": {"La": {"Vzz_1e21_V_per_m2": -5.91, "asymmetry": 0.52, "isotope": "139La", "quadrupole_coupling_size_MHz": 29.4, "highest_NQR_line_MHz": 6.13}, "I1": {"Vzz_1e21_V_per_m2": 18.4, "asymmetry": 0.08, "Vzz_axis": "towards a neighbouring I", "isotope": "127I", "quadrupole_coupling_size_MHz": 306, "highest_NQR_line_MHz": 91.7}, "I2": {"Vzz_1e21_V_per_m2": -12.1, "asymmetry": 0.69, "Vzz_axis": "at 89° to its shortest bond (to La)", "isotope": "127I", "quadrupole_coupling_size_MHz": 201, "highest_NQR_line_MHz": 56.0}, "I3": {"Vzz_1e21_V_per_m2": 104, "asymmetry": 0.02, "Vzz_axis": "towards a neighbouring I", "isotope": "127I", "quadrupole_coupling_size_MHz": 1724, "highest_NQR_line_MHz": 517}, "I4": {"Vzz_1e21_V_per_m2": -12.9, "asymmetry": 0.55, "Vzz_axis": "at 87° to its shortest bond (to La)", "isotope": "127I", "quadrupole_coupling_size_MHz": 215, "highest_NQR_line_MHz": 61.3}}}, "structure": {"cell": {"a": 7.796, "b": 8.376, "c": 8.151, "alpha": 67.99, "beta": 69.75, "gamma": 62.86}, "sites": [["La", "2i", 0.1519, 0.1961, 0.0038], ["I", "2i", 0.0881, 0.5813, 0.6785], ["I", "2i", 0.1548, 0.0005, 0.7406], ["I", "2i", 0.3253, 0.4704, 0.1154], ["I", "2i", 0.4174, 0.8584, 0.2594]], "relaxed_in": "r²SCAN+rVV10", "starting_structure": "a calculated one from the Open Quantum Materials Database"}, "ground_state": {"method": "r²SCAN+rVV10", "program": "dft", "energy_above_hull_meV_per_atom": 32, "magnetic_order": "none"}, "notes_on_the_results": {"notes": ["By Löwdin's projections, I1's p orbital along the axis of Vzz holds 1.67 electrons, and the two across it 1.77 each on average; I3's p orbital along the axis of Vzz holds 1.23 electrons, and the two across it 1.88 each on average; I4's p orbital along the axis of Vzz holds 1.85 electrons, and the two across it 1.73 each on average. These counts move charge from anions to cations, so they compare only between sites with like neighbours, and to about 0.03 electron. In our tests such counts followed large changes of a gradient, but not always those of about 10%."]}, "run_times": {"this_property": ["r²SCAN+rVV10 single point with electric field gradients (10 atoms, 100 k-points): 22 s on 16 vCPUs (Intel Xeon).", "r²SCAN+rVV10 single point (10 atoms, 100 k-points): 30 s on 16 vCPUs (Intel Xeon).", "Together these used 14 vCPU-minutes."]}}